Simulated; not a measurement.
{"formula": "NaAlI4", "space_group": "Pnma", "property": "dielectric response", "method": {"name": "r²SCAN perturbation theory for the field, and r²SCAN+rVV10 finite displacements for the vibrations, at 0 K", "program": "dft", "known_error": "In our tests against measurements, in r²SCAN, electronic permittivities of main-group and closed-shell compounds were typically 4% too high (65 crystals), and static ones under 20 were 4% off (85, mostly measured at room temperature)."}, "notes": ["The indices and the reflectance, at normal incidence, hold well below the gap and above the vibrations, and the polarisability is by Clausius and Mossotti's relation. A single permittivity is a mean over directions, and the single index and the reflectance follow from the mean electronic permittivity. The principal indices are listed lowest first, and the birefringence is their spread.", "Tensors have x along a and y in the plane of a and b, and a Born tensor is that of the atom at its site's listed position, with a row for each direction of the field. An element's sites are numbered in the structure's order.", "The listed frequencies are harmonic, at Γ and transverse, with each degenerate set given once. Stability away from Γ wasn't calculated.", "The values leave out spin–orbit coupling.", "The remaining notes are on the crystal's structure and ground state.", "The gap of a halide in r²SCAN+rVV10 is typically 25 to 35% too narrow, by our tests.", "With spin–orbit coupling a gap in r²SCAN+rVV10 is usually too narrow, so it needn't be nearer the real one than the gap without."], "caution": "Some of these results are doubtful; see the notes after them.", "structure": {"cell": {"a": 14.714, "b": 8.063, "c": 8.014}, "sites": [["Na", "4c", 0.1523, 0.25, 0.0532], ["Al", "4c", 0.3986, 0.25, 0.3026], ["I", "4c", 0.0367, 0.25, 0.3855], ["I", "4c", 0.4483, 0.25, 0.6075], ["I", "8d", 0.2023, 0.4987, 0.7399]], "relaxed_in": "r²SCAN+rVV10", "starting_structure": "a measured one from the Crystallography Open Database"}, "values": {"static_permittivity": 6.49, "electronic_permittivity": 3.39, "ionic_permittivity": 3.11, "refractive_index": 1.84, "principal_refractive_indices": [1.828, 1.843, 1.849], "birefringence": 0.02, "reflectance_below_the_gap": 0.087, "electronic_polarisability_Å3_per_formula_unit": 25.1, "static_permittivity_tensor": [[5.27, 0, 0], [0, 9.57, 0], [0, 0, 4.63]], "electronic_permittivity_tensor": [[3.4, 0, 0], [0, 3.42, 0], [0, 0, 3.34]], "born_charges_e": [{"site": "Na", "mean": 1.21, "tensor": [[1.3, 0, 0.12], [0, 1.17, 0], [0.04, 0, 1.16]]}, {"site": "Al", "mean": 2.32, "tensor": [[2.36, 0, -0.05], [0, 2.36, 0], [0, 0, 2.22]]}, {"site": "I1", "mean": -0.8, "tensor": [[-1.16, 0, -0.31], [0, -0.36, 0], [-0.32, 0, -0.87]]}, {"site": "I2", "mean": -0.87, "tensor": [[-0.8, 0, -0.14], [0, -0.59, 0], [-0.2, 0, -1.23]]}, {"site": "I3", "mean": -0.93, "tensor": [[-0.85, 0.31, 0.19], [0.4, -1.29, 0.02], [0.2, 0.02, -0.64]]}], "infrared_active_frequencies_cm-1": [23, 29, 35, 36, 40, 47, 57, 64, 72, 74, 77, 83, 88, 88, 91, 117, 119, 139, 142, 148, 148, 314, 341, 345, 347, 366], "permittivity_that_each_adds": [1.34, 0.0, 0.05, 0.02, 0.02, 0.01, 0.08, 0.0, 0.0, 0.02, 0.0, 0.01, 0.01, 0.43, 0.0, 0.47, 0.14, 0.01, 0.08, 0.0, 0.0, 0.16, 0.12, 0.02, 0.1, 0.0], "other_optical_frequencies_cm-1": [16, 17, 19, 22, 24, 28, 32, 34, 34, 37, 38, 39, 41, 42, 49, 51, 51, 59, 60, 63, 68, 69, 76, 77, 79, 88, 90, 91, 92, 94, 116, 130, 133, 134, 148, 148, 312, 322, 327, 343, 344, 352, 357], "highest_polar_longitudinal_frequency_cm-1": 367}, "ground_state": {"method": "r²SCAN+rVV10", "program": "dft", "energy_above_hull_meV_per_atom": 0, "magnetic_order": "none"}, "notes_on_the_results": {"notes": ["Of the 3.11 that the ions add to the mean permittivity, 1.34 comes from the vibration at 23 cm⁻¹ (kinetic energy 81% I and 19% Na), 0.47 from that at 117 cm⁻¹ (93% Na) and 0.43 from that at 88 cm⁻¹ (54% Na and 45% I). The polar vibrations' mean frequency, weighted by what each adds and taken over inverse squares, is 33 cm⁻¹.", "The lowest optical vibration's kinetic energy is 75% I and 24% Na, and the highest one's 89% Al and 11% I.", "The lowest frequency is too near zero to tell whether the crystal would distort, since for such a vibration a real one under 20 cm⁻¹ can't be told from an imaginary one.", "The structure's symmetry forbids piezoelectricity.", "The remaining notes are on the crystal's structure and ground state.", "The ground state's band edges weren't searched for again with spin–orbit coupling, so its gap with that may be too wide."]}, "run_times": {"this_property": ["r²SCAN+rVV10 finite-difference Γ-point phonons with their ground state (24 atoms, 18 k-points): 5.4 min on 16 vCPUs (Intel Xeon).", "r²SCAN DFPT permittivity and Born charges with their ground state (24 atoms, 18 k-points, further k-points of its own for the field's response): 65 s on 16 vCPUs (AMD EPYC).", "Together these used 1.7 vCPU-hours."]}}